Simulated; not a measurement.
{"formula": "Ca3Au9Si2", "space_group": "Pnnm", "property": "relaxed structure and formation energy", "method": {"name": "r²SCAN", "program": "our DFT code", "known_error": "On alloys and other crystals with few anions or none in our tests, it missed measured formation enthalpies by 0.05 eV per atom and volumes by 1.5% on average. Its competing phases and elements may have used any of our builds. Put on one zero, their energies agreed within 0.13 meV per atom in nine of ten, but about one magnetic run in fifty ended in another state."}, "notes": ["A learned potential took the relaxation's first steps, and DFT finished it. No distortion of lower symmetry was looked for, except any that an order of spins or orbitals brings, so the crystal may be unstable against one.", "The values with spin–orbit coupling rest on a further run, with no atom moved. All the others leave it out. In our tests on six compounds, our DFT code and VASP differed by 0.01 eV per atom on average in the coupling's effect on the formation energy.", "The hull is built from a list of measured and predicted phases of these elements, in the same method. Most of those were relaxed by a learned potential and then loosely by DFT, which in a few left the potential's cell as it was.", "In our tests the cohesive energies of 22 transition metals missed by 0.4 eV per atom on average, and a compound carries its elements' errors in proportion.", "The states at the Fermi level are averaged over about 0.1 eV.", "A label such as Ca1 counts that element's sites, in the structure's order.", "The formation energy is relative to fcc Ca, fcc Au and diamond Si.", "Our list of phases has no other structure of this formula, so none was compared."], "structure": {"cell": {"a": 9.3, "b": 13.426, "c": 4.461}, "sites": [["Ca", "2a", 0, 0, 0], ["Ca", "4g", 0.0082, 0.3145, 0], ["Au", "2d", 0, 0.5, 0.5], ["Au", "4g", 0.2196, 0.5044, 0], ["Au", "4g", 0.2582, 0.139, 0], ["Au", "4g", 0.2774, 0.8603, 0], ["Au", "4g", 0.4087, 0.3408, 0], ["Si", "4g", 0.3365, 0.6816, 0]], "relaxed_in": "r²SCAN", "before_relaxation": {"source": "a guess, made by putting other elements into another crystal's structure, and relaxing or resizing it with learned potentials", "space_group": "Pnnm", "cell": {"a": 9.348, "b": 13.439, "c": 4.454}, "sites": [["Ca", "2a", 0, 0, 0], ["Ca", "4g", 0.0089, 0.317, 0], ["Au", "2d", 0, 0.5, 0.5], ["Au", "4g", 0.2283, 0.5027, 0], ["Au", "4g", 0.2607, 0.1395, 0], ["Au", "4g", 0.2767, 0.8608, 0], ["Au", "4g", 0.4131, 0.3365, 0], ["Si", "4g", 0.333, 0.6815, 0]]}}, "values": {"formation_energy_eV_per_atom": -0.594, "energy_above_hull_meV_per_atom": 0, "cohesive_energy_eV_per_atom": 3.91, "band_gap_eV": 0.0, "states_at_fermi_level_per_eV_per_atom": 0.33, "unenhanced_sommerfeld_coefficient_mJ_per_K2_per_mol_of_atoms": 0.78, "density_g_per_cm3": 11.62, "volume_Å3_per_atom": 19.9, "magnetic_order": "none", "formation_energy_with_spin_orbit_eV_per_atom": -0.604, "band_gap_with_spin_orbit_eV": 0.0, "states_at_fermi_level_with_spin_orbit_per_eV_per_atom": 0.33, "dimensions_of_bonding": 3, "is_polar": false, "nearest_neighbours_Å": {"Au–Si": 2.39, "Au–Au": 2.79, "Ca–Au": 3.04}, "neighbours": {"Ca1": "12 Au at 3.04 to 3.43 Å", "Ca2": "12 Au at 3.05 to 3.54 Å and 3 Si (2 at 3.20 and 1 at 3.21 Å)", "Au1": "8 Au (2 at 2.79, 2 at 2.92 and 4 at 3.02 Å) and 4 Ca at 3.34 Å [cuboctahedron]", "Au2": "1 Si at 2.62 Å, 7 Au at 2.81 to 3.02 Å and 4 Ca (2 at 3.22 and 2 at 3.43 Å)", "Au3": "2 Si at 2.47 Å (130° apart), 4 Au (2 at 2.88, 1 at 2.92 and 1 at 3.05 Å) and 4 Ca (1 at 3.04, 2 at 3.28 and 1 at 3.31 Å)", "Au4": "1 Si at 2.46 Å, 5 Au (1 at 2.79, 2 at 2.84 and 2 at 2.95 Å) and 4 Ca (2 at 3.05, 1 at 3.19 and 1 at 3.54 Å)", "Au5": "1 Si at 2.39 Å, 4 Au (1 at 2.81, 2 at 2.84 and 1 at 3.05 Å) and 4 Ca (2 at 3.19 and 2 at 3.20 Å)", "Si": "5 Au at 2.39 to 2.62 Å and 3 Ca (2 at 3.20 and 1 at 3.21 Å) [2 more Ca at 3.64 Å]"}, "lowest_mixture_of_other_formulas": [{"formula": "CaAu3Si", "space_group": "P4/nmm", "share_of_atoms": 0.714, "formation_energy_eV_per_atom": -0.554, "structure_is_from": "OQMD"}, {"formula": "Ca2Au7", "space_group": "Cmcm", "share_of_atoms": 0.214, "formation_energy_eV_per_atom": -0.571, "structure_is_by_analogy": true}, {"formula": "CaAu2", "space_group": "Imma", "share_of_atoms": 0.071, "formation_energy_eV_per_atom": -0.763, "structure_is_from": "the Materials Project"}], "energy_above_that_mixture_meV_per_atom": -21}, "notes_on_the_results": {"notes": ["The relaxed crystal is itself among the listed phases, one built by analogy with a form of Ca₃Au₉Ge₂.", "No lower state came from starting with parallel spins."]}, "run_times": {"relaxation_and_ground_state": ["The learned potential PET-MAD, first guess at the structure, which DFT may not use (28 atoms): 15 s on 4 vCPUs (AMD EPYC).", "Our DFT code, r²SCAN single point (28 atoms, 16 k-points, spin-polarised): 24 s on 4 vCPUs (AMD EPYC).", "Our DFT code, r²SCAN single point, 4 runs (28 atoms): from 17 s (60 k-points, light settings) to 37 s (60 k-points, spin-polarised, light settings) on 16 vCPUs (Intel Xeon), summing to 1.9 min.", "Our DFT code, r²SCAN relaxation, 2 runs (28 atoms): 58 s (72 k-points, 5 steps) and 59 s (162 k-points, 4 steps) on 16 vCPUs (Intel Xeon).", "Our DFT code, r²SCAN single point with band energies (28 atoms, 84 k-points, bands at 84 k-points): 28 s on 16 vCPUs (AMD EPYC).", "Our DFT code, r²SCAN single point with density of states (28 atoms, 48 k-points, 384-point k-mesh for the density of states): 40 s on 16 vCPUs (Intel Xeon).", "Our DFT code, r²SCAN+SOC single point with density of states (28 atoms, 48 k-points, 384-point k-mesh for the density of states): 2.5 min on 16 vCPUs (Intel Xeon).", "Together these used 2.0 vCPU-hours."]}}